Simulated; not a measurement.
{"step": "Ti(N(CH3)2)4* + H* → Ti(N(CH3)2)3* + HN(CH3)2*", "face": "C54-TiSi₂(131)", "about": "Part of a network of reactions for the thermal atomic layer deposition of TiSi2 on itself. The slab was cut from the crystal at rev-vdW-DF2's lattice (a = 4.805, b = 8.267, c = 8.541 Å), and is 7.5 Å thick, with its lowest 50% of atoms held and Si and Ti outermost. In rev-vdW-DF2 its surface energy is 10% above that of the lowest face that was tried, (111), at chemical potentials midway between those of the film's equilibria with its two neighbouring solids. In rev-vdW-DF2's tests of this slab with Cl, CO and an adatom, a finer k-mesh than the energies' moved an energy of adsorption by up to 0.01 eV (0.8%), a wider cell (where the site was the same) by 0.008 eV (0.5%), and more held layers by 0.01 eV (0.7%), where the percentages are of those energies' mean size. By rev-vdW-DF2's static energies this ending would take up more Si even at the film's Si-poor limit, so a lone fragment here binds to a face that would probably be partly covered. The film is taken to be this form of the crystal, though it may grow in another, or be amorphous.", "method": "Plane-wave PAW DFT in our DFT code. rev-vdW-DF2 made the structures and vibrations, from starts that learned potentials proposed, and r²SCAN+rVV10, optB88-vdW and RPBE are single points on those structures. optB88-vdW is close kin to rev-vdW-DF2, so their agreement shows little, and RPBE has no dispersion, so it binds large fragments too weakly. A star marks what is adsorbed. Each fragment is alone in its cell on a clean face, where a film that grows is crowded and rough. Energies are electronic, with no zero-point energy unless they say so. The slab is Ti40Si80, with its lowest 60 atoms held, in a cell of 1.84 nm² by 27.5 Å, with a dipole correction. Its k-mesh is 2×2 shifted for structures and 3×3 for energies, which are extrapolated from a Gaussian smearing of 0.2 eV. Each energy had a search for lower electronic states. rev-vdW-DF2's also tested for a magnet, and the other methods have spin only where it found one. Wavenumbers are with the slab held still, so by the reduced mass the stretch of a bond to one of its atoms is too low, by up to about half where that atom is much the lighter. Reactants and products are each at their lowest found, and apart, from runs that aren't among those timed here. For a metal complex that any cycle doses, a whole silane, H2, O2, O3 and N2O, that is only among the forms in which it lands from the gas. Atoms count as bonded within 1.22 times the sum of their covalent radii plus 0.1 Å, and hollows of different stacking aren't told apart.", "search": "The learned potential PET-MAD began 18 scans and 40 guesses with the bonds half made, and refined the lowest, which it also tried at 24 other places. Another learned potential climbed from 32 copies of the lowest tops. DFT tried 2 of the lowest paths, and a lower one may exist. Moves between sites and conformers are taken to be faster than the step. One calculator jumped between all these structures, which is the likely cause of any warning on its trajectory's energy.", "known_errors": ["Against 15 barriers of small molecules on Ru, Rh, Ir and NiAl, derived from measurements (three are those of functionals that match molecular beams, one of them RPBE), the mean absolute error was 0.41 eV (46% of the mean size) in rev-vdW-DF2, 0.50 (55%) in r²SCAN+rVV10, 0.35 (39%) in optB88-vdW and 0.16 (18%) in RPBE. On average rev-vdW-DF2 put the 7 from the gas 0.56 eV (77%) too low, the 5 splittings on the surface 0.29 eV (31%) too low and the 3 recombinations 0.28 eV (22%) too high. In rev-vdW-DF2, 29 differences between them of over 0.2 eV (0.87 on average) were 58% off, and 86% had the right sign. So rev-vdW-DF2 missed our pass mark (0.2 eV and 25%, with differences under 50% off and 85% right in sign). RPBE met it. Trends between faces are barely tested. No measured case had a halogen, a precursor or a large ligand, or was on Mo or a silicide.", "In all 26 whole reactions that were checked against tabulated enthalpies (of metal halides, carbonyls and RuO₄), all four methods put the way from the gaseous precursor to the film too far uphill, by a mean 1.6 to 1.9 eV a molecule (47% to 57% of the mean size). Their spread doesn't show this error, and how it's shared among the steps is unknown.", "A random 162 steps were searched again on PET-MAD alone, about three times as hard and from another seed. In rev-vdW-DF2 its top was over 0.1 eV lower (about 14% of a typical barrier) in 24, and that much higher in 11. Only 10 of the lower ones were converged saddles that lead to the products, and those were at most 0.5 eV lower.", "As a test of the program alone, VASP made r²SCAN+rVV10 single points on the same structures for 1099 steps of smaller fragments without spin. Its barriers differed from our DFT code's by a mean 0.004 eV (0.6% of their mean size), and by at most 0.03."], "outcome": "On the lowest proposed path DFT couldn't converge this step's saddle, so the barrier is only an estimate, which may be too high or too low. The top is no stationary point: DFT relaxed it with its reacting coordinates held where PET-MAD's path was highest, and with springs on any other bond within the adsorbate that was about to part. ", "reaction_energy_eV": {"rev-vdW-DF2": -1.8, "r²SCAN+rVV10": -1.89, "optB88-vdW": -1.79, "RPBE": -2.37, "range": "0.58 eV, 30% of their mean size (0.10 eV without RPBE)", "signs": "agree"}, "in_rev-vdW-DF2": {"apart": {"Ti(N(CH3)2)4*": "Ti to 2 Si and 2 Ti; N to 1 Ti (×2); N to 1 Si; C to 1 Ti; H to 1 Ti", "H*": "H to 2 Ti", "Ti(N(CH3)2)3*": "Ti to 3 Si and 2 Ti; C to 1 Ti; H to 1 Ti; N to 1 Ti (×2)", "HN(CH3)2*": "N to 1 Ti"}, "at_the_top": {"bonds_to_the_slab_Å": {"Ti1–Si(s)": [2.76, 2.93], "Ti1–Ti(s)": [3.04], "N6–Ti(s)": [2.05], "N15–Ti(s)": [2.12], "H38–Si(s)": [1.79], "H38–Ti(s)": [1.88]}, "own_bonds_Å": {"C2–N6": 1.46, "N6–C7": 1.47, "Ti1–N15": 2.15, "C11–N15": 1.49, "N15–C16": 1.48, "Ti1–N24": 1.95, "C20–N24": 1.45, "N24–C25": 1.46, "Ti1–N33": 1.92, "C29–N33": 1.46, "N33–C34": 1.45}, "bader_charge_e": -0.27, "bader_charges_e": {"Ti1": 1.73, "C2": 0.32, "N6": -1.02, "C7": 0.3, "C11": 0.28, "N15": -1.17, "C16": 0.3, "C20": 0.33, "N24": -1.09, "C25": 0.34, "C29": 0.32, "N33": -1.1, "C34": 0.34}, "work_function_eV": {"clean": 4.37, "with_it": 3.61}, "d_band_centre_of_the_bonded_atoms_when_clean_eV": 0.95, "largest_move_of_a_slab_atom_Å": 0.22, "wavenumbers_cm-1": "964i 47 65 67 76 91 100 102 116 135 142 152 167 175 179 186 198 199 213 229 239 245 254 267 275 278 290 308 316 325 349 351 368 388 413 445 496 498 539 556 800 881 908 925 939 998 1006 1023 1033 1051 1052 1053 1069 1074 1095 1097 1100 1114 1116 1121 1128 1190 1193 1211 1226 1345 1371 1373 1378 1382 1393 1398 1401 1403 1406 1407 1409 1413 1419 1420 1425 1427 1431 1436 1436 1442 1444 1454 1457 1459 2847 2850 2852 2855 2855 2867 2874 2886 2895 2896 2903 2907 2924 2941 2943 2962 2971 2992 2997 3001 3005 3041 3043 3059"}}, "notes": ["Whatever has over nine atoms other than H is in a wider cell than the rest. Each energy is taken against its own cell's clean slab."], "run_times": ["a search for a fragment's poses with the learned potential PET-MAD (157 atoms): 3,189 s on 16 vCPUs (AMD EPYC).", "a search for a step's saddles with the learned potential PET-MAD (158 atoms): 4,490 s on 16 vCPUs (AMD EPYC).", "rev-vdW-DF2 search for a saddle and its ends in our DFT code, with the learned potential PET-MAD choosing the steps, 2 runs (158 atoms): 3,135 to 4,382 s each on 16 vCPUs (Intel Xeon).", "rev-vdW-DF2 relaxation of a slab in our DFT code (120 atoms): 102 s on 16 vCPUs (AMD EPYC).", "rev-vdW-DF2 single point on a slab in our DFT code, with a search for lower electronic states, 3 runs (120 to 158 atoms): 76 to 2,685 s each on 16 vCPUs (AMD EPYC, Intel Xeon).", "r²SCAN+rVV10 single point on a slab in our DFT code, with a search for lower electronic states, 2 runs (120 to 158 atoms): 217 to 609 s each on 16 vCPUs (AMD EPYC, Intel Xeon).", "optB88-vdW single point on a slab in our DFT code, with a search for lower electronic states, 2 runs (120 to 158 atoms): 125 to 186 s each on 16 vCPUs (AMD EPYC, Intel Xeon).", "RPBE single point on a slab in our DFT code, with a search for lower electronic states, 2 runs (120 to 158 atoms): 98 to 221 s each on 16 vCPUs (AMD EPYC, Intel Xeon).", "searches for saddles and their ends with a learned potential, and not DFT (158 atoms): 24 s on one shared H100.", "rev-vdW-DF2 force constants of an adsorbate by finite differences in our DFT code, 7 runs (158 atoms): 865 to 2,323 s each on 16 vCPUs (AMD EPYC, Intel Xeon)."]}